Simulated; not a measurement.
{"property": "core-level binding energies and their shifts (XPS)", "surface": "bare NiAl(110)", "species": "Si2H6 (disilane), adsorbed whole. 2 of its Si are each bonded to 2 Ni of the surface; 2 of its H are each bonded to 1 Ni of the surface.", "structure_from": "r²SCAN+rVV10 in our DFT code relaxed it, after a search with a learned potential. It's the lowest structure found in which the adsorbate stays whole, and its reactions, which may lead lower, weren't searched for. In that functional it lies at -2.30 eV from the clean slab and the free adsorbate.", "series": ["Core levels after adsorption of Si2H6 on bare silicides and aluminides, changing the compound"], "slab": "The slab was cut from the bulk crystal, with 4 atomic layers. The lowest 2 are held at the bulk's places. Here its cell has 32 Ni, 32 Al, 2 Si and 6 H in all, on 0.92 nm², which makes 1.08 of the added species per nm².", "definition": "A binding energy is the energy that takes one electron out of that atom's core shell, with the other electrons relaxed and the nuclei held, as in the main line of an X-ray photoelectron spectrum (XPS). It counts from the Fermi level. For a shift from a gas, the clean face's work function is added. A shift is this line less the other, so that a positive one is a higher binding energy. Its initial-state part is the change in the depth of the shell's Kohn–Sham level without a hole, and its final-state part is the rest, which is negative where the hole is better screened. Satellites, multiplets and vibrations are left out.", "method": "Plane-wave PAW DFT in VASP 6.6.1, in r²SCAN, RPBE and PBEsol, all on that one structure, with a cutoff of 450 eV, real-space projectors, Gaussian smearing of 0.15 eV, a Γ-centred 3×3 mesh, and the Coulomb kernel cut off across the vacuum. The PAW files are Ni, Al_GW, Si_GW and H. Each energy is the difference of two self-consistent total energies, with and without the hole (ΔSCF). The hole is spherical and has no spin, and the rest of the core is frozen. The runs have no spin. The electron goes to the Fermi level. Our own classical correction, for a charge and its mirror image with the calculated dipole, takes out the repulsion of the hole's periodic images. Charges are Bader's, from critic2, and count the hole's own. They're only a rough guide to a shift, since a hole makes its atom's basin swell, and the border between two atoms of one element moves easily. So a species' gain of Bader electrons overstates what the hole draws from the slab, most of all where its atom is bonded to the surface. A bond here is a distance within about 0.4 Å of the sum of two covalent radii.", "scale": "The calculation gives only differences, so each functional is made to match one measured line of each element, which no shift depends on: Si 2p3/2 at 107.1 eV in SiH4 gas (our estimate from the 107.3 eV that Ozaki et al., 2016 give for Si 2p, which we take for the doublet's centre); Ni 2p3/2 at 852.8 eV from the Fermi level in NiAl (as given by Hsu et al., 1988); Al 2p3/2 at 72.7 eV from the Fermi level in aluminium (as given by Preobrajenski et al., 2021).", "known_errors": "Our lab check was on faces of metals, clean and with atoms or small molecules. r²SCAN missed 19 measured shifts of the substrate's own top atoms by 0.07 eV on average, or 20% of their mean size (RPBE by 0.06 eV and PBEsol by 0.06 eV), and by 0.1 at most, and had the right sign in 15 of the 15 of 0.2 eV or more. It missed 34 binding energies by 0.20 eV on average, or 0.05% (RPBE by 0.26 eV and PBEsol by 0.27 eV), and by 0.7 at most. In a change of those from one species or surface to another it missed by 0.29 eV, or 23% of the changes' mean size. That met our own marks. It had no case like this one, with such a species on this sort of substrate, so these values' errors may be larger. The scale of Al is set in a metallic crystal, and carries over to other materials less well. On such scales r²SCAN's binding energies of gases were off from measurements by -0.1 to +0.1 eV for Sn, -1.2 to -0.3 eV for Ti, -1.1 to -0.3 eV for Cr, +0.3 to +0.4 eV for Fe and +0.2 to +0.9 eV for Co (at most 0.3%), and no other element was tested. A distance between such a line and another element's has that error too, and shifts between like compounds should be surer. On the molecules by which we chose the PAW files, r²SCAN's shifts differed on average from those of all-electron PySCF, whose whole core relaxes, by 0.18 eV for Si (7%; 6 molecules; 0.11 eV in the final-state part alone), 0.08 eV for Ni (8%; 3 molecules; 0.23 eV in the final-state part alone) and 0.15 eV for Al (6%; 6 molecules; 0.09 eV in the final-state part alone). In tests on Al, Cu or Ru, a line moved by 0.02 eV on average and 0.07 at most with the holes twice as far apart, at the same coverage (6 holes, in PBEsol); by 0.01 eV on average and 0.02 at most with a finer k-mesh (6 holes, in PBEsol); by 0.04 eV on average and 0.14 at most with a cutoff of 600 eV and exact projectors (6 holes, in r²SCAN). At the top of a tall species the holes' distance moved one by 0.11 eV. No thicker slab of a metal was tested. No shift of a surface species from a free molecule was checked against measurements, and such a one also has the error of the face's vacuum level. The lines are for this coverage, and include the field of the species in the other cells. In three PBEsol tests outside metals, a quarter of the coverage moved a line by 0.14 to 0.37 eV, or 14 to 27% of the species' change to the vacuum level. A line also depends on its structure: bonds 0.02 Å shorter moved one molecule's Hf 4f by 0.22 eV.", "doubts_on_the_structure": ["It counts as whole, but has 1 Si–Si bond stretched by over 18%, and so has gone part of the way to a reaction."], "substrate": {"about": "Its own lines are of a hole in a supercell of 128 atoms of the bulk crystal, at the slab's calculated lattice. The scales' crystals have lattices of their own, so even a pure metal's line can differ a little from the one that sets its scale.", "binding_energy_eV": {"Ni 2p3/2": {"r²SCAN": 852.87, "RPBE": 852.87, "PBEsol": 852.87}, "Al 2p3/2": {"r²SCAN": 72.42, "RPBE": 72.48, "PBEsol": 72.46}}, "clean_face's_work_function_eV": {"r²SCAN": 4.83, "RPBE": 4.62, "PBEsol": 4.81}, "work_function_with_the_species_in_r²SCAN_eV": 4.61}, "lines": [{"line": "Si 2p3/2", "atom": "Si1", "which_is": "Si in Si2H6, bonded to 3 H, and to 2 Ni of the surface", "atoms_like_it_with_itself": 2, "bond_lengths_ang": {"H": [1.49, 1.5, 1.71], "surface Ni": [2.28, 2.32]}, "height_over_the_clean_face's_outermost_heavy_atom_ang": 1.9, "binding_energy_eV": {"r²SCAN": 99.86, "RPBE": 99.9, "PBEsol": 99.93}, "shifts": [{"from": "free Si2H6's Si bonded to 3 H and Si", "eV": {"r²SCAN": -1.9, "RPBE": -2.06, "PBEsol": -1.88}, "initial-state_part_in_r²SCAN_eV": 1.11, "final-state_part_in_r²SCAN_eV": -3.01}], "in_r²SCAN": {"bader_charge_without_and_with_the_hole_e": [1.7, 0.59], "species'_gain_of_bader_electrons_with_the_hole": 1.19, "correction_for_the_hole's_images_already_included_eV": -0.01}}, {"line": "Ni 2p3/2", "atom": "Ni2", "which_is": "surface Ni bonded to H, 6 Al and 4 Ni, and to Si of the species", "atoms_like_it_with_itself": 2, "bond_lengths_ang": {"H": [1.56], "Al": [2.5, 2.52, 2.53, 2.53, 2.54, 2.56], "Ni": [2.85, 2.87, 2.89, 2.92], "species Si": [2.32]}, "height_over_the_clean_face's_outermost_heavy_atom_ang": 0.0, "binding_energy_eV": {"r²SCAN": 853.24, "RPBE": 853.21, "PBEsol": 853.2}, "shifts": [{"from": "the substrate's own line", "eV": {"r²SCAN": 0.37, "RPBE": 0.34, "PBEsol": 0.33}, "initial-state_part_in_r²SCAN_eV": 0.41, "final-state_part_in_r²SCAN_eV": -0.04}], "in_r²SCAN": {"bader_charge_without_and_with_the_hole_e": [-1.33, -0.56], "correction_for_the_hole's_images_already_included_eV": 0.0}}, {"line": "Ni 2p3/2", "atom": "Ni3", "which_is": "surface Ni bonded to 6 Al and 4 Ni, and to 2 Si of the species", "atoms_like_it_with_itself": 1, "bond_lengths_ang": {"Al": [2.54, 2.54, 2.55, 2.55, 2.59, 2.59], "Ni": [2.85, 2.85, 2.98, 2.98], "species Si": [2.28, 2.28]}, "height_over_the_clean_face's_outermost_heavy_atom_ang": 0.1, "binding_energy_eV": {"r²SCAN": 853.5, "RPBE": 853.45, "PBEsol": 853.42}, "shifts": [{"from": "the substrate's own line", "eV": {"r²SCAN": 0.63, "RPBE": 0.57, "PBEsol": 0.55}, "initial-state_part_in_r²SCAN_eV": 0.59, "final-state_part_in_r²SCAN_eV": 0.04}], "in_r²SCAN": {"bader_charge_without_and_with_the_hole_e": [-1.56, -0.74], "correction_for_the_hole's_images_already_included_eV": 0.0}}], "agreement_of_the_functionals": {"shifts_whose_sign_they_agree_on": 3, "shifts_whose_sign_they_disagree_on": 0, "their_mean_span": "0.10 eV, or 10% of the shifts' mean size"}, "clean_face's_top_atoms'_binding_energies_in_r²SCAN_eV": ["Ni bonded to 6 Al and 4 Ni, 0.2 Å deep: 852.50", "Ni bonded to 8 Al and 6 Ni, 2.1 Å deep: 852.83"], "structure": {"about": "In Å, with z along the outward normal. The atoms with lines are numbered, and the rest of the species and the slab's nearest atoms follow.", "cell_ang": [[11.43, 0.0, 0.0], [-5.715, 8.082, 0.0], [0.0, 0.0, 19.0]], "atoms": ["Si1 0.00 0.00 0.00", "Ni2 4.29 0.00 -1.85", "Ni3 1.44 0.02 -1.77", "Si 2.88 0.04 0.00", "H 4.56 0.00 -0.31", "H 2.90 1.24 0.89", "H 2.86 -1.12 0.94", "H -1.68 0.04 -0.31", "H 0.03 1.16 0.94", "H -0.02 -1.20 0.89", "Ni -1.41 0.03 -1.85", "Al 5.75 -2.03 -1.89", "Al 5.75 2.06 -1.89", "Al 2.86 0.02 -3.93", "Al 5.71 0.02 -3.95", "Al 2.85 -2.09 -1.93", "Al 2.86 2.12 -1.94", "Al 0.03 -2.09 -1.94", "Al 0.03 2.13 -1.93", "Al 0.02 0.02 -3.93", "Al 8.56 2.07 -1.89", "Al 8.57 -2.02 -1.89", "Ni 7.16 0.02 -2.08", "Ni 4.29 -1.98 -3.96", "Ni 4.29 2.02 -3.96", "Ni 1.44 -1.98 -3.98", "Ni 1.44 2.01 -3.98"]}, "run_times": ["the ground state of a slab in VASP, in PBEsol and then RPBE and then r²SCAN (72 atoms): 941 s on 16 vCPUs (Intel Xeon).", "a core hole of a slab in VASP, in PBEsol and then RPBE and then r²SCAN, 3 runs (72 atoms): 823 to 1,198 s each on 16 vCPUs (AMD EPYC)."]}